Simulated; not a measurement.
{"formula": "Ca2HfO4", "space_group": "Pbam", "property": "Seebeck coefficient against doping and temperature", "of": {"carriers": "electrons"}, "method": {"name": "Boltzmann equation at a constant relaxation time, on r²SCAN's bands with spin–orbit coupling", "program": "The DFT code and BoltzTraP2 26.3.1", "known_error": "In our only tests with gaps over 1 eV in r²SCAN, on three oxides and TiCoSb, whose gaps reach 2.2 eV, it fell short of all 14 measured coefficients, typically by a third. Our checks add no k-points between the lines that a note describes, so a value can occasionally be off by several times what they show, above all where many bands cross near an edge, as in a supercell."}, "notes": ["Each mass is that of one parabolic band with as many electrons and the same conductivity or Seebeck coefficient.", "The values without an axis are for grains of all orientations side by side.", "While one sign of carrier conducts, the coefficient depends on how the relaxation time changes with energy, and not on its length. The second set of values has scattering in proportion to the density of states, which in doped crystals missed measurements by more, nearly always falling short, and sometimes had the wrong sign.", "The highest power factor is sought among the dopings of 10¹⁷ to 10²¹ per cm³ that give the coefficient the carriers' own sign, and leave the Fermi level within 0.5 eV of the gap.", "Doping only moves the Fermi level in the static crystal's bands, which is crude at 10²¹ per cm³. Phonon drag and polarons are left out, and whether the crystal can be so doped or so heated isn't calculated.", "The remaining notes are on the crystal's structure and ground state.", "The gap in r²SCAN is typically 20 to 30% too narrow, by our tests."], "caution": "The crystal's structure or ground state is in some doubt; see the notes after the results.", "values": {"net_doping_per_cm3": [1e+18, 1e+19, 1e+20, 1e+21], "seebeck_coefficient_microvolt_per_K": {"300 K": [-458, -264, -100, -28], "600 K": [-551, -354, -171, -56], "900 K": [-609, -411, -222, -82]}, "seebeck_coefficient_with_scattering_by_density_of_states_microvolt_per_K": {"300 K": [-409, -217, -65, -4], "600 K": [-497, -301, -122, -14], "900 K": [-548, -351, -163, -28]}, "seebeck_coefficient_by_axis_microvolt_per_K": {"a": {"300 K": [-457, -263, -100, -28], "600 K": [-551, -354, -171, -55], "900 K": [-608, -411, -221, -79]}, "b": {"300 K": [-454, -260, -96, -19], "600 K": [-542, -345, -160, -32], "900 K": [-592, -394, -203, -47]}, "c": {"300 K": [-459, -265, -102, -30], "600 K": [-554, -358, -175, -62], "900 K": [-614, -417, -228, -90]}}, "conductivity_over_relaxation_time_1e18_per_ohm_m_s": {"300 K": [0.039, 0.39, 3.7, 29], "600 K": [0.037, 0.37, 3.5, 28], "900 K": [0.034, 0.34, 3.3, 27]}, "conductivity_over_relaxation_time_by_axis_1e18_per_ohm_m_s": {"a": {"300 K": [0.033, 0.33, 3.2, 24], "600 K": [0.031, 0.31, 3.0, 24], "900 K": [0.029, 0.29, 2.9, 23]}, "b": {"300 K": [0.023, 0.23, 2.1, 12], "600 K": [0.021, 0.2, 1.9, 11], "900 K": [0.018, 0.18, 1.7, 10]}, "c": {"300 K": [0.061, 0.61, 5.9, 50], "600 K": [0.058, 0.58, 5.7, 49], "900 K": [0.056, 0.56, 5.5, 48]}}, "fermi_level_above_the_conduction_band_bottom_eV": {"300 K": [-0.07, -0.01, 0.09, 0.39], "600 K": [-0.2, -0.08, 0.07, 0.38], "900 K": [-0.35, -0.17, 0.03, 0.37]}, "conductivity_mass_in_electron_masses": {"300 K": [0.72, 0.73, 0.76, 0.98], "600 K": [0.77, 0.77, 0.8, 1.0], "900 K": [0.82, 0.82, 0.84, 1.0]}, "seebeck_mass_in_electron_masses": {"300 K": [0.76, 0.76, 0.78, 0.93], "600 K": [0.78, 0.78, 0.8, 0.95], "900 K": [0.81, 0.82, 0.83, 0.95]}, "highest_power_factor_over_relaxation_time_1e10_W_per_m_K2_s": {"300 K": 3.9, "600 K": 11, "900 K": 20}, "doping_at_that_power_factor_per_cm3": {"300 K": 6e+19, "600 K": 2e+20, "900 K": 4e+20}, "seebeck_coefficient_at_that_power_factor_microvolt_per_K": {"300 K": -132, "600 K": -133, "900 K": -129}, "gap_of_these_bands_eV": 4.36}, "structure": {"cell": {"a": 5.709, "b": 9.847, "c": 3.263}, "sites": [["Ca", "4g", 0.0668, 0.3195, 0], ["Hf", "2b", 0, 0, 0.5], ["O", "4g", 0.2278, 0.0444, 0], ["O", "4h", 0.1378, 0.8065, 0.5]], "relaxed_in": "r²SCAN", "starting_structure": "a calculated one from the Materials Project"}, "ground_state": {"method": "r²SCAN", "program": "dft", "energy_above_hull_meV_per_atom": 3, "magnetic_order": "none"}, "notes_on_the_results": {"notes": ["The bands have a gap of 4.36 eV, against a gap of 4.37 eV without spin–orbit coupling.", "Within 0.3 eV of their bottom, the conduction bands have minima at Γ (one valley).", "The sums count the calculated bands' states within 1.2 eV of the band edges, with BoltzTraP2's limit on the Fermi function's argument (fd._FD_XMAX) set to 60. For the second set, our script finds the mean squared velocity at each energy in bins of 0.005 meV, on up to eight randomly shifted k-meshes.", "BoltzTraP2 interpolated the bands from 484 k-points that symmetry leaves distinct, and misses further points near the edges by about 1 meV. The crystal's lattice planes lie up to 9.8 Å apart, so each k-point near a band edge was put on a line of 12 across the zone, at right angles to those planes. As a check, the sums were repeated with lines of half as many, and with a Fourier series that is smoother from one line to the next, each time with other random shifts. That changes the given tables of Seebeck coefficients and conductivities by 5% or less, with a coefficient's size taken as at least 86 μV/K and at most 500.", "The remaining notes are on the crystal's structure and ground state.", "Learned potentials relaxed some other structures of this formula and put them higher, and DFT didn't calculate them, so one may still be lower."]}, "run_times": {"this_property": ["r²SCAN+SOC single point with band energies, 5 runs (14 atoms, 60 k-points): from 21 s (bands at 48 k-points) to 82 s (bands at 164 k-points) on 16 vCPUs, summing to 3.4 min.", "BoltzTraP2, band interpolation and Boltzmann transport, 3 runs (14 atoms, 13 bands): from 29 s (484 irreducible k-points) to 30 s (325 irreducible k-points) on 4 vCPUs (AMD EPYC), summing to 88 s.", "BoltzTraP2, band interpolation and search for valleys (14 atoms, 13 bands, 162 irreducible k-points): 2 s on 4 vCPUs (AMD EPYC).", "Together these used 60 vCPU-minutes."]}}